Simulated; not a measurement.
{"formula": "Nb3Sn", "space_group": "Pm-3n", "property": "relaxed structure and ground state", "method": {"name": "B3LYP", "program": "dft", "in_general": "The crystal is relaxed with density functional theory in a plane-wave PAW code, using B3LYP, a hybrid functional that was fitted to molecules, with a fifth of exact exchange, with spin. DFT starts from a learned potential's guess (PET-MAD or PET-OMat) where that lies near the starting structure, and from the starting structure too where the guess goes far. A few collinear magnetic orders are tried wherever a moment survives, and the relaxation keeps the starting symmetry unless such an order lowers it. All this is at 0 K, for perfectly ordered crystals, without zero-point energy, spin–orbit coupling, a Hubbard U or long-range dispersion forces. Here r²SCAN relaxes each crystal first and searches its magnetic orders. B3LYP then relaxes it again on a coarser k-mesh, and its energy is corrected to the usual mesh by the change that r²SCAN shows between the two. In HSE06, where we tested it, that leaves an error of about 2 meV per atom in an insulator, and up to 20 in a metal. Where both functionals give a crystal no moments and a gap of over 0.15 eV, and r²SCAN shows that the coarser mesh displaces its structure, that is corrected in the same way."}, "notes": ["B3LYP began from r²SCAN's result, and ran on a coarser k-mesh. Its energy is corrected to the usual mesh by the change that r²SCAN shows between the two, which in a metal leaves it uncertain by 5 to 20 meV per atom."], "structure": {"cell": {"a": 5.341}, "sites": [["Nb", "6c", 0.25, 0, 0.5], ["Sn", "2a", 0, 0, 0]], "relaxed_in": "B3LYP", "starting_structure": "a measured one from the Crystallography Open Database", "before_relaxation": {"space_group": "Pm-3n", "cell": {"a": 5.289}, "sites": [["Nb", "6c", 0.25, 0, 0.5], ["Sn", "2a", 0, 0, 0]]}}, "values": {"volume_Å3_per_atom": 19.05, "density_g_per_cm3": 8.66, "formation_energy_eV_per_atom": -0.134, "band_gap_eV": 0.0, "magnetic_order": "none"}, "measured": ["Measured at an unlisted temperature: a = 5.289 Å (Transactions of the Metallurgical Society of AIME 230, 1494, 1964; COD 1523423). The relaxed volume is 3.0% larger."], "notes_on_the_results": {"notes": ["Relaxed Nb₃Sn: space group Pm-3n, 8 atoms in the primitive cell, 19.05 Å³ per atom, 8.66 g/cm³", "Neighbours: Nb has 10 Nb (2 at 2.67 and 8 at 3.27 Å) and 4 Sn at 2.99 Å. Sn has 12 Nb at 2.99 Å [icosahedron].", "Formation energy: −0.134 eV per atom, from bcc Nb (space group Im-3m) and grey Sn (space group Fd-3m).", "Magnetism: no moments. r²SCAN gives moments, which didn't survive in B3LYP. Weak ones can be lost as a run starts, so that isn't certain.", "r²SCAN had relaxed the crystal to 18.65 Å³ per atom.", "Band gap (B3LYP): none, so it is a metal."]}, "run_times": {"this_calculation": ["The learned potential PET-MAD, first guess at the structure, which DFT may not use (8 atoms): 15 s on 4 vCPUs (AMD EPYC).", "r²SCAN single point, 13 runs: from 2 s (8 atoms, 256 k-points, light settings) to 70 s (16 atoms, 128 k-points, spin-polarised, light settings) on 4 vCPUs, summing to 4.3 min.", "r²SCAN single point (16 atoms, 128 k-points, spin-polarised, light settings): 11 s on 16 vCPUs (AMD EPYC).", "r²SCAN relaxation (8 atoms, 256 k-points, spin-polarised, 5 steps): 39 s on 4 vCPUs (AMD EPYC).", "B3LYP single point, 2 runs (8 atoms, 5×5×5 k-mesh): 28 s and 2.8 min (spin-polarised) on 16 vCPUs (AMD EPYC).", "B3LYP relaxation, 3 runs (8 atoms, 5×5×5 k-mesh, 5 steps): from 81 s to 4.4 min (spin-polarised) on 16 vCPUs, summing to 9.9 min.", "Together these used 3.9 vCPU-hours."]}}